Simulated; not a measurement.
{"formula": "MgAg6In2", "space_group": "P4_2/mnm", "property": "orbital make-up of the electronic states", "method": {"name": "r²SCAN, with Löwdin's projections of the states", "program": "our DFT code", "known_error": "In our tests on 61 crystals, our DFT code and VASP agreed within 0.05 eV on a centre and 1 point on a share nine times in ten, but another choice of orbitals often changes a share by 10 to 60% of itself, and typically moves a centre by 0.1 eV, or by 0.3 for an early metal's d and 0.7 for a metal's p."}, "notes": ["Our DFT code projects the states on free atoms' orbitals, made orthogonal by Löwdin's method, and our own script averages over energy, so counts and shares are approximate.", "A shell's centre is the mean energy of the middle 80% of its filled states, over all its element's atoms, and its marks are the means around their 10% and 90% points. Its count includes its share of the bonds, so a formally empty shell has one too.", "Energies are from the Fermi level, and states are counted down to −12 eV, or −17 for In 5s and In 5p. A shell may have gaps between its marks, so its centre is a mean and needn't be a level. Weight in a distant band can pull a mark far out, and the centre too.", "Densities of states are of both spins, and are converged to about 5%, except beside narrow peaks and in dips. Those at the Fermi level are averaged over about 0.1 eV, so beside a steep edge they take in its tail.", "The rest of the states lies in shells that aren't named, such as most elements' outer s, or in no orbital, as between the atoms. Most metals' empty p shells aren't projected on, so their neighbours' counts and shares take in part of that weight.", "These states are calculated without spin–orbit coupling, which would split In 5p."], "structure": {"cell": {"a": 8.741, "c": 4.343}, "sites": [["Mg", "2a", 0, 0, 0], ["Ag", "4f", 0.3433, 0.3433, 0], ["Ag", "8i", 0.0088, 0.3338, 0], ["In", "4g", 0.3201, 0.6799, 0]], "relaxed_in": "r²SCAN", "starting_structure": "a calculated one from the Alexandria database"}, "values": {"filled_shells": {"Ag 4d": {"electrons_per_atom": 9.8, "centre_eV": -5.19, "lower_mark_eV": -6.2, "upper_mark_eV": -4.1}, "In 5s": {"electrons_per_atom": 1.4, "centre_eV": -6.09, "lower_mark_eV": -8.4, "upper_mark_eV": -1.4}, "In 5p": {"electrons_per_atom": 2.9, "centre_eV": -3.15, "lower_mark_eV": -6.4, "upper_mark_eV": -0.5}}, "states_at_the_fermi_level_per_eV_per_atom": 0.27, "mean_states_per_eV_per_atom_in_ranges_from_the_fermi_level": {"−1.5 to 0 eV": 0.28, "−0.3 to 0 eV": 0.28, "0 to 0.3 eV": 0.27, "0 to 1.5 eV": 0.26}, "shares_at_the_fermi_level_percent": {"In 5p": 46, "Ag 4d": 11, "In 5s": 7, "the rest": 36}, "states_at_the_fermi_level_per_eV_per_atom_of_its_element": {"Ag 4d": 0.044, "In 5s": 0.086, "In 5p": 0.56}}, "ground_state": {"method": "r²SCAN", "program": "our DFT code", "energy_above_hull_meV_per_atom": 15, "magnetic_order": "none"}, "notes_on_the_results": {"notes": ["Within 1.5 eV of the Fermi level the density of states, per eV and atom and averaged over about 0.1 eV, is highest (0.35) at the lower end of that range. Within 1.5 eV of the Fermi level it is lowest (0.22) at +0.40 eV."]}, "run_times": {"this_property": ["Our DFT code, r²SCAN single point with density of states (18 atoms, 128 k-points, 960-point k-mesh for the density of states): 32 s on 16 vCPUs (AMD EPYC)."]}}